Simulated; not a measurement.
{"material": "amorphous C₅₃H₄₇ at 1.506 g/cm³", "nominal_atomic_percent": {"C": 53.0, "H": 47.0}, "how_its_cells_were_made": "Learned potentials (NEPs) cooled 6 melts of about 149 atoms (starting temperature 3900 to 4000 K) at 8.4 to 35 K/ps, at the stated density. Of several coolings of each, the amorphous one of lowest energy was annealed by the learned potential PET-MAD. The amorphous ones were 5 from NEP89. VASP, in r²SCAN+rVV10 without spin, then relaxed each glass's atoms at 0 K. Springs hindered gas molecules from forming while it was hot. The density is an input. So fast a quench leaves far more dangling bonds than a real film has, and the composition may really crystallise or unmix.", "remarks": ["Some of these results are doubtful; see the notes after them."], "cells": 3, "density": {"method": "It's an input.", "g_per_cm3": 1.51}, "pressure": {"method": "The static pressure at that density, in r²SCAN+rVV10 by our DFT code.", "known_error": "It was within 1.5 GPa of VASP's in 19 films. It depends on the quench, and isn't a prediction of a deposited film's stress.", "gpa": 2.3}, "thermal_conductivity": {"method": "Calculated by the harmonic theory of Allen and Feldman, in r²SCAN+rVV10 without spin, by our plane-wave PAW DFT code. That relaxed each cell's atoms again at its volume, to 0.003 eV/Å, and found its force constants by perturbation theory, at 500 eV and the k-point (¼, ¼, ¼). They were interpolated to 4×4×4 wavevectors. The long-ranged forces of the Born charges are left out in every cell, where the filled and empty levels at that k-point, which may be a defect's, lie within 0.5 eV, and the levels there are smeared by 0.05 eV. A mode's diffusivity sums its couplings to the others by the heat flux, and we gave that sum's delta function a Gaussian's standard deviation of 2.4 meV, which is four spacings of the lower half of the modes. The modes have Bose–Einstein statistics, and the structure is frozen at every temperature. Anharmonicity, the long free paths of sound waves, any electrons' heat and a film's interfaces are left out.", "known_error": "It failed its check, and can read far too low. For 17 films of silicon nitride, silicon and carbon at room temperature, it gave a median 0.7 of the measured value, and 0.4 to 1.0 for eight in ten. It told them apart no better than one constant does. Hydrogenated silicon came out at a third of the measured value, and a bulk diamond-like carbon at under a tenth. Three carbon films read 0.8 to 1.5 at room temperature, and 0.4 to 0.9 at 100 K.", "numerical_tests": "In tests on ten networks' cells, more k-points moved the value at 300 K by 1% or less, and the Born charges' forces by up to 3%. Twice the atoms raised silicon's by 11%. VASP's force constants, with our own sum, agreed within about 1% in one cell.", "at_300_k_w_per_m_k": 0.657, "its_standard_error_over_the_cells": 0.04, "by_cell_at_300_k_w_per_m_k": {"1": 0.58, "2": 0.677, "3": 0.713}, "thermal_diffusivity_at_300_k_mm2_per_s": 0.389, "by_temperature_w_per_m_k": {"100 K": 0.299, "150 K": 0.423, "200 K": 0.519, "250 K": 0.595, "300 K": 0.657, "400 K": 0.749, "500 K": 0.813, "600 K": 0.858}}, "minimum_thermal_conductivity": {"method": "Cahill and Pohl's formula, for comparison, with the speeds of sound from Voigt's averages of VASP's r²SCAN+rVV10 elastic constants. For those a learned potential proposed how the ions follow a strain.", "known_error": "For 17 films, the value at 300 K was a median 0.75 of the measured one, and 0.55 to 1.5 for eight in ten. It told them apart no better than one constant does.", "longitudinal_and_transverse_speeds_km_per_s": [6.75, 3.63], "at_300_k_w_per_m_k": 1.6, "at_high_temperature_w_per_m_k": 2.0}, "thermodynamics": {"method": "Our harmonic sums over the same r²SCAN+rVV10 modes of our DFT code, at constant volume.", "known_error": "They weren't checked against measurements. They leave out anharmonicity, expansion, the glass transition and the configurational entropy.", "heat_capacity_j_per_g_k": {"100 K": 0.33, "150 K": 0.529, "200 K": 0.723, "250 K": 0.921, "300 K": 1.12, "400 K": 1.5, "500 K": 1.83, "600 K": 2.09}, "vibrational_entropy_at_300_k_j_per_k_and_mole_of_atoms": 6.38, "zero_point_energy_mev_per_atom": 230.0}, "vibrations": {"method": "Our sums over the same harmonic r²SCAN+rVV10 modes and Allen–Feldman diffusivities of our DFT code, with the cells pooled. A participation ratio is 1 where all atoms share a mode's energy equally.", "known_error": "They weren't checked against measurements. In four cells of various glasses, VASP's wavenumbers agreed within about 5 cm⁻¹ (root mean square). So small a cell describes the lowest band poorly, and overstates a localised mode's participation ratio.", "columns": ["per cent of the modes", "their mean diffusivity in mm²/s", "per cent of the conductivity at 300 K", "their mean participation ratio at Γ"], "by_wavenumber_per_cm": {"0 to 200": [7.6, 0.664, 40.8, 0.27], "200 to 400": [10.4, 0.441, 32.6, 0.33], "400 to 600": [8.2, 0.343, 15.0, 0.32], "600 to 800": [8.0, 0.222, 6.4, 0.26], "800 to 1000": [11.1, 0.127, 3.1, 0.2], "1000 to 1200": [10.7, 0.09, 1.2, 0.19], "1200 to 1400": [15.0, 0.08, 0.8, 0.17], "1400 to 1600": [10.8, 0.045, 0.2, 0.1], "1600 to 1800": [2.5, 0.012, 0.0, 0.04], "1800 to 2000": [0.1, 0.0, 0.0, 0.01], "2800 to 3000": [2.0, 0.002, 0.0, 0.01], "3000 to 3200": [12.6, 0.004, 0.0, 0.02], "3200 to 3400": [1.0, 0.0, 0.0, 0.01]}}, "notes_on_the_results": {"remarks": ["1 of the 6 melts ended with crystallites or stacked layers, and is left out.", "At this density 2 of the 6 melts ended with a large hole, or with no network that runs through the cell in all three directions, and are left out.", "The cells together hold free molecules, which a real film might lose: 1 CH4."]}, "run_times": ["r²SCAN+rVV10 relaxation, perturbation theory and Allen–Feldman sums in our DFT code, 3 runs (149 atoms): 695 to 746 s each on 16 vCPUs (AMD EPYC)."]}